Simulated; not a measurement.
{"formula": "AgCoF4", "space_group": "P2_1/c", "property": "electric field gradients and quadrupole couplings", "method": {"name": "r²SCAN+U (U = 2.3 eV on Co)", "program": "dft", "known_error": "In our tests on 74 crystals, none a known magnet or with a U, 83 quadrupole couplings lay typically 10% from the measured ones, but small ones can be far off, and in four salts with nearly degenerate d orbitals Fe's Mössbauer splittings were mostly 1.6 to 3 times too large."}, "notes": ["The gradients are for atoms at rest. Vzz is the tensor's principal value of largest size. A coupling is the size of eQVzz/h, for the isotope's tabulated quadrupole moment Q (Stone, IAEA, INDC(NDS)-0833, 2021). A site's number counts its element's sites in the structure's order.", "The gradients are those of the magnetic state, whose order, uneven filling of the orbitals or slight distortion can give a site a gradient or an asymmetry that the structure's symmetry forbids. Where it makes a site's atoms differ, the largest is given. An NQR line leaves out the hyperfine field of that order, which would split it.", "The remaining notes are on the crystal's structure and ground state.", "In our tests on five chlorides and bromides, the gap in r²SCAN with a U was up to 1.5 eV too narrow. We have tested no fluoride, whose gap may be several eV too narrow.", "r²SCAN+U can choose the wrong magnetic order, or give one to a crystal that really has none."], "caution": "Some of these results are doubtful; see the notes after them.", "values": {"sites": {"Ag": {"Vzz_1e21_V_per_m2": 5.23, "asymmetry": 0.96}, "Co": {"Vzz_1e21_V_per_m2": 14.6, "asymmetry": 0.17, "Vzz_axis": "towards a neighbouring F", "isotope": "59Co", "quadrupole_coupling_size_MHz": 148, "highest_NQR_line_MHz": 31.6}, "F1": {"Vzz_1e21_V_per_m2": 8.16, "asymmetry": 0.81}, "F2": {"Vzz_1e21_V_per_m2": 10.0, "asymmetry": 0.54}}}, "structure": {"cell": {"a": 5.602, "b": 5.095, "c": 5.339, "beta": 97.43}, "sites": [["Ag", "2a", 0, 0, 0], ["Co", "2d", 0.5, 0, 0.5], ["F", "4e", 0.1949, 0.1309, 0.4098], ["F", "4e", 0.3909, 0.6904, 0.2875]], "relaxed_in": "r²SCAN+U (U = 2.3 eV on Co)", "starting_structure": "a guess, made by putting other elements into another crystal's structure, and relaxing or resizing it with learned potentials"}, "ground_state": {"method": "r²SCAN+U", "program": "dft", "energy_above_hull_meV_per_atom": 0, "magnetic_order": "antiferromagnetic"}, "notes_on_the_results": {"notes": ["By Löwdin's projections, Co's d orbitals hold 6.75 electrons, and dxy + dx²−y² − (dxz + dyz)/2 − dz² is +0.69, with z along the axis of Vzz. These counts move charge from anions to cations, so they compare only between sites with like neighbours, and to about 0.03 electron. A positive imbalance makes Vzz more positive, but uneven p orbitals, which aren't counted, often outweigh it.", "Where the asymmetry is near 1, Vzz's sign and axis say little.", "The remaining notes are on the crystal's structure and ground state.", "The crystal's relaxation began in space group P-1 with 12 atoms in the primitive cell, and ended within 0.03 Å of the higher symmetry of space group P2_1/c.", "The electrons with a U may settle in several states, and this is the lowest that a search found in this cell."]}, "run_times": {"this_property": ["r²SCAN+U single point with electric field gradients (12 atoms, 250 k-points, spin-polarised): 64 s on 16 vCPUs (Intel Xeon).", "r²SCAN+U single point (12 atoms, 250 k-points, spin-polarised): 27 s on 16 vCPUs (AMD EPYC).", "Together these used 24 vCPU-minutes."]}}